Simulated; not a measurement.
{"formula": "Ba4Zn3", "space_group": "R-3m", "property": "Bader charges", "method": {"name": "r²SCAN, with Bader's analysis of the density", "program": "our DFT code", "known_error": "In our tests on over 100 crystals, our DFT code's and VASP's mean charges of an element differed by 0.01 e in the median, and by about 0.3 e at most, in perchlorates, where our DFT code's match a calculation with all the electrons."}, "notes": ["Sites are numbered by element in the order of the structure's list, and are given only where an element's atoms differ by 0.05 e or more.", "A Bader charge is not an oxidation state: in a salt it's usually smaller, and in an alloy it also counts how the atoms share the space.", "Our own script averages the atoms' charges, and gives any maximum of the density on a bond between two like atoms of a non-metal or metalloid to those atoms.", "Electrons between the atoms, as in an electride, count as an atom's unless the density has a maximum there."], "caution": "The crystal's structure or ground state is in some doubt; see the notes after the results.", "values": {"mean_charges_e": {"Ba": 0.97, "Zn": -1.3}, "charges_of_unlike_sites_e": {"Zn1": -1.11, "Zn2": -1.39}, "mean_basin_volumes_Å3": {"Ba": 36.0, "Zn": 42.8}}, "structure": {"cell": {"a": 5.782, "c": 28.247}, "sites": [["Ba", "6c", 0, 0, 0.1228], ["Ba", "6c", 0, 0, 0.3729], ["Zn", "3a", 0, 0, 0], ["Zn", "6c", 0, 0, 0.2506]], "relaxed_in": "r²SCAN", "starting_structure": "a calculated one from the Alexandria database"}, "ground_state": {"method": "r²SCAN", "program": "our DFT code", "energy_above_hull_meV_per_atom": 57, "magnetic_order": "ferromagnetic", "kind_of_order_is_decided_in_this_method": false}, "notes_on_the_results": {"notes": ["The remaining notes are on the crystal's structure and ground state.", "The magnetic order is undecided, since the lowest states are too close to rank with confidence. DFT often gives a metal weak moments that the real one lacks, so this one's may not be real."]}, "run_times": {"this_property": ["Our DFT code, r²SCAN single point with Bader charges (7 atoms, 392 k-points, spin-polarised): 28 s on 16 vCPUs (AMD EPYC)."]}}